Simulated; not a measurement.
{"formula": "Sc6GaS4", "space_group": "Cmcm", "property": "relaxed structure and formation energy", "method": {"name": "r²SCAN", "program": "dft", "known_error": "On compounds other than oxides and halides in our tests, it missed measured formation enthalpies by 0.06 eV per atom and volumes by 1.6% on average. Its competing phases and elements may have used any of our builds. Put on one zero, their energies agreed within 0.13 meV per atom in nine of ten, but about one magnetic run in fifty ended in another state."}, "notes": ["A learned potential took the relaxation's first steps, and DFT finished it. No distortion of lower symmetry was looked for, except any that an order of spins or orbitals brings, so the crystal may be unstable against one.", "The hull is built from a list of measured and predicted phases of these elements, in the same method. Most of those were relaxed by a learned potential and then loosely by DFT, which in a few left the potential's cell as it was.", "In our tests the cohesive energies of 22 transition metals missed by 0.4 eV per atom on average, and a compound carries its elements' errors in proportion.", "The states at the Fermi level are averaged over about 0.1 eV.", "A label such as Sc1 counts that element's sites, in the structure's order.", "The formation energy is relative to hcp Sc (ferromagnetic in r²SCAN, unlike the real metal; the moments lower that metal by about 40 meV per Sc atom), α-Ga and orthorhombic S₈.", "Our list of phases has no other structure of this formula, so none was compared."], "values": {"formation_energy_eV_per_atom": -1.703, "energy_above_hull_meV_per_atom": 0, "cohesive_energy_eV_per_atom": 5.23, "band_gap_eV": 0.0, "states_at_fermi_level_per_eV_per_atom": 0.53, "unenhanced_sommerfeld_coefficient_mJ_per_K2_per_mol_of_atoms": 1.24, "density_g_per_cm3": 3.75, "volume_Å3_per_atom": 18.85, "magnetic_order": "none", "dimensions_of_bonding": 3, "is_polar": false, "nearest_neighbours_Å": {"Sc–S": 2.51, "Sc–Ga": 2.77}, "neighbours": {"Sc1": "6 S (2 at 2.55 and 4 at 2.61 Å) and 12 Sc at 3.60 to 3.71 Å [ScS₆ octahedron]", "Sc2": "2 S at 2.51 Å (140° apart), 2 Ga at 2.77 Å and 10 Sc (4 at 3.49 and 6 at 3.65 Å)", "Sc3": "5 S (2 at 2.57 and 3 at 2.60 Å), 1 Ga at 3.31 Å and 12 Sc at 3.62 to 3.75 Å", "Sc4": "3 S (1 at 2.55 and 2 at 2.57 Å), 2 Ga at 2.85 Å and 10 Sc at 3.21 to 3.65 Å", "Ga": "8 Sc (2 at 2.77, 4 at 2.85 and 2 at 3.31 Å)", "S1": "6 Sc (1 at 2.51, 1 at 2.55 and 4 at 2.57 Å)", "S2": "6 Sc (1 at 2.55, 3 at 2.60 and 2 at 2.61 Å)"}, "shortest_distances_of_other_pairs_Å": {"Ga–Ga": 3.65}, "lowest_mixture_of_other_formulas": [{"formula": "Sc7GaS5", "space_group": "Cmcm", "share_of_atoms": 0.788, "formation_energy_eV_per_atom": -1.763, "structure_is_from": "Alexandria"}, {"formula": "Sc4GaS2", "space_group": "Cmcm", "share_of_atoms": 0.212, "formation_energy_eV_per_atom": -1.452, "structure_is_from": "Alexandria"}], "energy_above_that_mixture_meV_per_atom": -6}, "structure": {"cell": {"a": 3.652, "b": 12.188, "c": 18.631}, "sites": [["Sc", "4a", 0, 0, 0], ["Sc", "4c", 0, 0.1594, 0.25], ["Sc", "8f", 0, 0.274, 0.5864], ["Sc", "8f", 0, 0.4535, 0.1639], ["Ga", "4c", 0, 0.8308, 0.25], ["S", "8f", 0, 0.0887, 0.1237], ["S", "8f", 0, 0.3612, 0.0413]], "relaxed_in": "r²SCAN", "before_relaxation": {"source": "a calculated one from the Alexandria database", "space_group": "Cmcm", "cell": {"a": 3.647, "b": 12.268, "c": 18.648}, "sites": [["Sc", "4a", 0, 0, 0], ["Sc", "4c", 0, 0.16, 0.25], ["Sc", "8f", 0, 0.2741, 0.5857], ["Sc", "8f", 0, 0.4539, 0.1631], ["Ga", "4c", 0, 0.8313, 0.25], ["S", "8f", 0, 0.0889, 0.124], ["S", "8f", 0, 0.3614, 0.0413]]}}, "notes_on_the_results": {"notes": ["Through its 2 to 6 S, each Sc shares edges with 0 to 12 Sc, and corners with 6 to 10 Sc (Sc–S–Sc 87 to 179°). That count leaves out Ga.", "No lower state came from starting with parallel or opposed spins."]}, "run_times": {"relaxation_and_ground_state": ["The learned potential PET-MAD, first guess at the structure, which DFT may not use (22 atoms): 11 s on 4 vCPUs (Intel Xeon).", "r²SCAN single point, 2 runs (22 atoms): 34 s (20 k-points, spin-polarised) and 34 s (80 k-points, light settings) on 4 vCPUs (Intel Xeon).", "r²SCAN single point, 13 runs: from 13 s to 38 s (both of those: 22 atoms, 80 k-points, spin-polarised, light settings) on 16 vCPUs (Intel Xeon), summing to 5.3 min.", "r²SCAN relaxation, 2 runs (22 atoms): 39 s (216 k-points, 4 steps) and 40 s (90 k-points, 7 steps) on 16 vCPUs (Intel Xeon).", "r²SCAN single point with band energies (22 atoms, 216 k-points, bands at 126 k-points): 41 s on 16 vCPUs (Intel Xeon).", "Together these used 2.0 vCPU-hours."]}}